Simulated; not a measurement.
{"subject": "Diffusion of one Zr adatom at a close-packed step of fcc Co(100)", "series": ["Adatoms at a close-packed step of fcc Co(100), in which the adatom changes", "Zr adatoms at a close-packed step of metals' fcc (100) faces, in which the substrate's metal changes"], "substrate": "The cell has Co₈₀ and one adatom, in 10.06 × 11.52 Å at 84°, and is 23.1 Å high. It was cut from the fcc crystal (a = 3.557 Å in RPBE), with close-packed rows along x, and its lowest 40 atoms are held. The slab is the vicinal (9 1 1) face, whose straight steps have no kinks and lie only four or five rows apart. In RPBE the slab's moments of over 0.3 μB are all parallel. The clean slab was relaxed in each semilocal method, also from one random shake, which found nothing lower by over 0.02 eV. No other reconstruction was tried, whatever the real face does.", "method": {"RPBE": "Plane-wave PAW in the DFT code, with a cutoff of 420 eV (the middle of a smooth one), 3 × 3 k-points centred on Γ, Gaussian smearing of 0.15 eV extrapolated to zero, and a dipole correction. Spin is collinear, with a free moment. Each site and saddle is converged to 0.03 eV/Å on DFT's own forces, and each saddle's DFT curvature along its path is negative or nearly zero, unless a doubt says otherwise. Forces had an SCF tolerance of 1e-6 eV an atom, which is looser than the default. Each energy had the default, and the program's search for lower electronic states. In a magnetic slab that search keeps the order of the slab's moments.", "r²SCAN+rVV10": "Converged in the same way at its own lattice constant (-1.5%), with a cutoff of 510 eV. RPBE's points didn't give its barriers, so it had a search of its own, from those paths.", "search": "The learned potential PET-OMat-S v1.0.0, corrected to this case's 49 RPBE points, proposed the structures. From 18 unlike places it found 4 sites and traced 6 paths between sites, and 1 exchange with one surface atom, of which DFT followed the lowest if it came within about 0.6 eV of the hops. Every energy here is DFT's, but which sites a saddle joins, and the stability of each point in other directions, rest on that corrected potential.", "left_out": "The energies have no zero-point or thermal part, and no spin–orbit coupling. The cell is neutral, and the surface has no defects but those named."}, "known_errors": ["Against 5 measured barriers along steps, r²SCAN+rVV10's median error is 35% (0.27 eV), and against 10 measured Ehrlich–Schwoebel barriers it is 0.15 eV (120% of their mean size), with 0.68 eV the worst. PBEsol's are 39% and 136%, and RPBE's 30% and 98%. Always guessing the median measured value would err by 18% and 0.05 eV (44%), so both miss our marks. It was noticed afterwards that one measured descent probably counts from a trap at the step's brink. Counted so, r²SCAN+rVV10's median error falls to 0.10 eV (85%), which still misses. Real steps have kinks, at which descent can be easier. On flat faces, mostly of metals, r²SCAN+rVV10's barriers have a median error of 26% against 87 measurements, which misses our mark of 20%.", "Against 26 measured adsorption energies of metal atoms, nearly all on metals, r²SCAN+rVV10's median error is 26% (0.53 eV; always guessing the measured median gives 15%), and it binds too strongly in 21. That misses our mark of 10%.", "A harder search from other starts, begun on another potential, was made for 7 random cases of this sort (1 slower one had not ended, and may do worse). It changed none of 27 barriers by over 0.03 eV, and 1 more had a value in only one of the searches. Rearranged structures are only met by chance, and it met one over 0.1 eV below the usual search's lowest in none of those cases.", "In 4 random cases at steps, one more layer with a finer k-mesh and more vacuum changed barriers by a mean of 0.02 eV (4% of their mean size) and at most 0.05 eV, and adsorption energies by a mean of 0.01 eV (1% or less of their mean size) and at most 0.01 eV. It changed one case's Ehrlich–Schwoebel barriers by more, from +0.09 to -0.06 eV by a hop, and from -0.07 to -0.16 by exchange. Wider terraces weren't tried. "], "meanings": "An adsorption energy is from the clean slab and the free atom, and is negative where the atom binds. The terrace's hop runs along the step, between the first and second rows behind the edge's own. A barrier for descending counts from the lowest site at the brink, or from the terrace's if the brink has none. An Ehrlich–Schwoebel barrier is the descent's saddle less that of the terrace's hop. In an exchange the adatom takes the place of an atom of the edge, and pushes it out to the step's foot. Exchange on the terrace and along the foot isn't covered, though on some (100) faces it is the terrace's easier move.", "energies_eV": {"barrier for hopping on the terrace": {"RPBE": 0.349, "r²SCAN+rVV10": 0.253}, "barrier for hopping along the step's foot": {"RPBE": 0.152, "r²SCAN+rVV10": 0.093}, "barrier for descending by a hop": {"RPBE": 0.984, "r²SCAN+rVV10": 0.791}, "Ehrlich–Schwoebel barrier, by a hop": {"RPBE": 0.761, "r²SCAN+rVV10": 0.606}, "barrier for descending by exchange": {"RPBE": 0.484, "r²SCAN+rVV10": 0.475}, "Ehrlich–Schwoebel barrier, by exchange": {"RPBE": 0.261, "r²SCAN+rVV10": 0.29}, "energy at the step's foot, from the terrace": {"RPBE": -0.519, "r²SCAN+rVV10": -0.891}, "adsorption energy at the step's foot": {"RPBE": -6.285, "r²SCAN+rVV10": -6.458}}, "rates_per_second": {"about": "At 25, 100, 250 and 400 °C, for crossing one copy of that saddle from the site that its barrier counts from, by transition-state theory with no tunnelling or recrossing. Every method takes RPBE's prefactors, which treat the adatom alone, on a held slab, as a quantum harmonic oscillator. The prefactors haven't been checked against measurements, and an error of 0.1 eV in a barrier changes a rate 49-fold at 25 °C and 5.6-fold at 400 °C.", "hopping on the terrace": {"prefactor": "1.6e12, 1.6e12, 1.6e12, 1.6e12 (from vibrations of 2.0, 2.1 and 5.5 THz at the site, and 2.5 and 5.9 THz across the saddle)", "RPBE": "2.0e6, 3.0e7, 6.8e8, 3.8e9", "r²SCAN+rVV10": "8.2e7, 6.0e8, 5.7e9, 2.0e10"}, "hopping along the step's foot": {"prefactor": "1.4e12, 1.4e12, 1.4e12, 1.4e12 (from vibrations of 1.6, 2.4 and 5.1 THz at the site, and 2.6 and 5.3 THz across the saddle)", "RPBE": "3.7e9, 1.2e10, 4.7e10, 1.0e11", "r²SCAN+rVV10": "3.7e10, 7.7e10, 1.8e11, 2.8e11"}, "descending by a hop": {"prefactor": "1.7e12, 1.7e12, 1.7e12, 1.7e12 (from vibrations of 2.0, 2.2 and 5.5 THz at the site, and 2.5 and 5.7 THz across the saddle)", "RPBE": "3.8e-5, 8.5e-2, 5.5e2, 7.1e4", "r²SCAN+rVV10": "7.0e-2, 3.4e1, 4.0e4, 2.0e6"}, "descending by exchange": {"prefactor": "1.6e12, 1.6e12, 1.6e12, 1.6e12 (assumed to be that for hopping on the terrace, so these rates may be tenfold off or more)", "RPBE": "1.0e4, 4.5e5, 3.4e7, 3.7e8", "r²SCAN+rVV10": "1.5e4, 6.0e5, 4.1e7, 4.3e8"}}, "sites_and_saddles_in_RPBE": {"terrace site": {"nearest_neighbours_A": "1 Co at 2.48, 1 Co at 2.49, 1 Co at 2.50, 1 Co at 2.51", "distance_beyond_the_edge's_row_A": -3.74, "height_over_the_edge's_row_A": 1.78, "most_displaced_atom_of_the_slab": "Co, by 0.04 Å", "adatom's_Bader_charge_e": 1.0, "adatom's_Hirshfeld_moment_muB_along_the_top_layer's": -0.94, "change_in_the_work_function_eV": -0.72, "atoms_around_the_adatom_A": "Zr 0.00 0.00 0.00; Co 1.26 -0.97 -1.91; Co -1.28 -0.97 -1.90; Co 1.27 1.53 -1.52; Co -1.28 1.53 -1.52; Co -0.01 0.54 -3.40"}, "saddle on the terrace": {"energy_over_the_terrace_site_eV": 0.349, "nearest_neighbours_A": "1 Co at 2.27, 1 Co at 2.28", "distance_beyond_the_edge's_row_A": -3.72, "height_over_the_edge's_row_A": 1.8, "most_displaced_atom_of_the_slab": "Co, by 0.13 Å", "adatom's_Bader_charge_e": 0.99, "adatom's_Hirshfeld_moment_muB_along_the_top_layer's": -0.83, "change_in_the_work_function_eV": -0.7, "adatom's_rough_share_of_the_motion_along_the_path": 0.97, "atoms_around_the_adatom_A": "Zr 0.00 0.00 0.00; Co 0.00 -1.00 -2.04; Co 0.00 1.56 -1.66; Co 2.46 1.47 -1.49; Co -2.46 1.47 -1.49; Co 2.46 -0.97 -1.87; Co -2.47 -0.97 -1.87; Co 1.29 0.53 -3.47; Co -1.29 0.53 -3.47; Co 0.00 3.92 -1.20; Co 0.00 -3.45 -2.32"}, "site at the brink": {"energy_over_the_terrace_site_eV": 0.126, "nearest_neighbours_A": "2 Co at 2.46, 2 Co at 2.54", "distance_beyond_the_edge's_row_A": -1.31, "height_over_the_edge's_row_A": 1.78, "most_displaced_atom_of_the_slab": "Co, by 0.04 Å", "adatom's_Bader_charge_e": 0.97, "adatom's_Hirshfeld_moment_muB_along_the_top_layer's": -0.99, "change_in_the_work_function_eV": -0.77, "atoms_around_the_adatom_A": "Zr 0.00 0.00 0.00; Co -1.28 -0.88 -1.91; Co 1.28 -0.88 -1.91; Co -1.25 1.57 -1.56; Co 1.25 1.57 -1.56; Co 0.00 0.64 -3.40"}, "saddle of the descent by a hop": {"energy_over_the_terrace_site_eV": 1.11, "nearest_neighbours_A": "1 Co at 2.22, 1 Co at 2.23", "distance_beyond_the_edge's_row_A": 0.59, "height_over_the_edge's_row_A": 1.64, "most_displaced_atom_of_the_slab": "Co, by 0.11 Å", "adatom's_Bader_charge_e": 0.91, "adatom's_Hirshfeld_moment_muB_along_the_top_layer's": -0.82, "change_in_the_work_function_eV": -0.85, "adatom's_rough_share_of_the_motion_along_the_path": 0.92, "atoms_around_the_adatom_A": "Zr 0.00 0.00 0.00; Co 1.30 -0.32 -1.77; Co -1.31 -0.31 -1.77; Co 0.00 1.30 -3.05; Co -1.25 -2.74 -2.02; Co 1.25 -2.76 -2.02; Co 0.00 -1.30 -3.59; Co 3.74 -0.35 -1.70; Co -3.74 -0.35 -1.70"}, "saddle of the descent by exchange": {"energy_over_the_terrace_site_eV": 0.61, "nearest_neighbours_A": "1 Co at 2.28, 1 Co at 2.34", "distance_beyond_the_edge's_row_A": -0.97, "height_over_the_edge's_row_A": 1.2, "most_displaced_atom_of_the_slab": "Co, by 1.10 Å, with its neighbours 1 Co at 2.30, 1 Co at 2.31, 1 Zr at 2.34 Å", "adatom's_Bader_charge_e": 1.11, "adatom's_Hirshfeld_moment_muB_along_the_top_layer's": -0.62, "change_in_the_work_function_eV": -0.52, "adatom's_rough_share_of_the_motion_along_the_path": 0.21, "atoms_around_the_adatom_A": "Zr 0.00 0.00 0.00; Co 0.00 -1.77 -1.44; Co 0.00 2.21 -0.76; Co 2.43 1.21 -1.01; Co -2.45 1.23 -1.01; Co -1.20 0.22 -2.78; Co 1.21 0.16 -2.81; Co 2.47 -1.23 -1.33; Co -2.47 -1.22 -1.34; Co 1.30 2.65 -2.60; Co -1.35 2.78 -2.55"}, "site at the step's foot": {"energy_over_the_terrace_site_eV": -0.519, "nearest_neighbours_A": "1 Co at 2.53, 1 Co at 2.54, 1 Co at 2.55, 1 Co at 2.56, 1 Co at 2.68", "distance_beyond_the_edge's_row_A": 2.64, "height_over_the_edge's_row_A": 0.11, "most_displaced_atom_of_the_slab": "Co, by 0.06 Å", "adatom's_Bader_charge_e": 1.13, "adatom's_Hirshfeld_moment_muB_along_the_top_layer's": -0.78, "change_in_the_work_function_eV": -0.48, "atoms_around_the_adatom_A": "Zr 0.00 0.00 0.00; Co -1.25 1.47 -1.64; Co 1.28 1.45 -1.65; Co -1.27 -1.04 -1.95; Co 1.29 -1.05 -1.95; Co 0.01 -2.64 -0.49; Co 0.01 0.46 -3.51; Co -2.48 -2.56 -0.50; Co 2.51 -2.57 -0.50"}, "saddle along the step's foot": {"energy_over_the_terrace_site_eV": -0.367, "nearest_neighbours_A": "1 Co at 2.35, 1 Co at 2.43, 1 Co at 2.70, 1 Co at 2.72", "distance_beyond_the_edge's_row_A": 2.41, "height_over_the_edge's_row_A": 0.22, "most_displaced_atom_of_the_slab": "Co, by 0.20 Å", "adatom's_Bader_charge_e": 1.12, "adatom's_Hirshfeld_moment_muB_along_the_top_layer's": -0.76, "change_in_the_work_function_eV": -0.44, "adatom's_rough_share_of_the_motion_along_the_path": 0.95, "atoms_around_the_adatom_A": "Zr 0.00 0.00 0.00; Co -0.01 -0.82 -2.21; Co -0.01 1.68 -1.75; Co 1.24 -2.33 -0.57; Co -1.26 -2.34 -0.57; Co 2.48 -0.75 -1.93; Co -2.49 -0.75 -1.93; Co 2.47 1.70 -1.67; Co -2.48 1.70 -1.67; Co 1.27 0.72 -3.62; Co -1.29 0.72 -3.62; Co -0.01 -3.29 -2.42"}}, "clean_surface": {"work_function_eV": {"RPBE": 4.29, "r²SCAN+rVV10": 4.43}, "largest_Hirshfeld_moment_of_an_atom_muB": {"RPBE": 1.94, "r²SCAN+rVV10": 1.98}}, "free_atom": {"moment_muB": {"RPBE": 2.0, "r²SCAN+rVV10": 4.0}, "note": "Each is that method's lowest state, while the real atom has 2 unpaired electrons (by ASE's table)."}, "run_times": ["r²SCAN+rVV10 relaxation of a bulk metal in the DFT code (1 atoms): 13 s on 8 vCPUs (AMD EPYC).", "r²SCAN+rVV10 relaxation of a clean slab (80 atoms): 1,008 s on 16 vCPUs (AMD EPYC).", "RPBE relaxation of a bulk metal in the DFT code (1 atoms): 6 s on 8 vCPUs (AMD EPYC).", "RPBE relaxation of a clean slab, 2 runs (80 atoms): 89 to 420 s each on 16 vCPUs (AMD EPYC, Intel Xeon).", "search for sites and paths on the learned potential PET-OMat-S v1.0.0 (81 atoms): 423 s on 8 vCPUs (AMD EPYC).", "RPBE single points that steer the search in the DFT code, 6 runs (81 atoms): 15 to 30 s each on one H100.", "search for sites and paths on the learned potential PET-OMat-S v1.0.0, corrected to the DFT points so far, 5 runs (81 atoms): 219 to 478 s each on 8 vCPUs (AMD EPYC, Intel Xeon).", "RPBE points that settle a minimum, and its search for lower states, in the DFT code, 4 runs (81 atoms): 40 to 48 s each on one H100.", "RPBE points that settle a saddle, and its search for lower states, in the DFT code, 4 runs (81 atoms): 56 to 68 s each on one H100.", "RPBE single point of a clean slab, with the search for lower states, in the DFT code (80 atoms): 527 s on 16 vCPUs (Intel Xeon).", "RPBE states of a free atom in the DFT code (1 atoms): 22 s on 8 vCPUs (AMD EPYC).", "RPBE single points for the adatom's vibrations in the DFT code, 6 runs (81 atoms): 31 to 39 s each on one H100.", "r²SCAN+rVV10 single point of a clean slab, with the search for lower states, in the DFT code (80 atoms): 1,203 s on 16 vCPUs (AMD EPYC 9755).", "r²SCAN+rVV10 states of a free atom in the DFT code (1 atoms): 112 s on 8 vCPUs (AMD EPYC).", "r²SCAN+rVV10 points that settle a minimum, and its search for lower states, in the DFT code, 4 runs (81 atoms): 53 to 107 s each on one H100.", "r²SCAN+rVV10 points that settle a saddle, and its search for lower states, in the DFT code, 5 runs (81 atoms): 81 to 218 s each on one H100.", "r²SCAN+rVV10 single points that steer the search in the DFT code, 3 runs (81 atoms): 23 to 44 s each on one H100."]}